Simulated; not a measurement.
{"formula": "V3O5F", "space_group": "Pmn2_1", "property": "lattice thermal conductivity", "of": {"temperature_K": 600}, "method": {"name": "the phonons' Boltzmann equation with three-phonon, four-phonon and isotope scattering but none by spins, and wave-like tunnelling between branches, on forces from r²SCAN+U", "program": "The DFT code, phono3py 4.13 and FourPhonon 1.3, with our own scripts for the force constants", "known_error": "Our test against measurement left out runs that failed such a check."}, "notes": ["The crystal is taken as perfectly ordered, and any mixing of its elements on one kind of site, as in a solid solution, would usually lower the conductivity, and greatly if their masses differ widely.", "The forces are those of the ferromagnetic state that was calculated, at 0 K. Heat that the spins carry is left out, and so is their scattering of phonons. That scattering would lower the lattice's part, above all where the spins are disordered. In our test at 300 K, MnF₂, MnO and MnTe, and NiO and Fe₂O₃ with a U, came out at 0.7 to 1.4 times their measured conductivities, but Cr₂O₃ at 3.4 times.", "An element's sites are numbered in the order in which the structure lists them.", "Wavevectors q are in the reciprocal axes of the conventional cell.", "The remaining notes are on the crystal's structure and ground state.", "In our tests on oxides, the gap in r²SCAN with a U missed measured ones by 0.5 eV on average, and was about as often too wide as too narrow.", "r²SCAN+U can choose the wrong magnetic order, or give one to a crystal that really has none."], "caution": "Some of these results are doubtful; see the notes after them.", "values": {"conductivity_W_per_m_K": null}, "structure": {"cell": {"a": 2.986, "b": 4.541, "c": 13.613}, "sites": [["V", "2a", 0, 0.2031, 0], ["V", "2a", 0, 0.2118, 0.3139], ["V", "2a", 0, 0.2915, 0.6569], ["O", "2a", 0, 0.5162, 0.2242], ["O", "2a", 0, 0.5741, 0.5506], ["O", "2a", 0, 0.9275, 0.0883], ["O", "2a", 0, 0.9543, 0.4208], ["O", "2a", 0, 0.9727, 0.7559], ["F", "2a", 0, 0.5593, 0.8863]], "relaxed_in": "r²SCAN+U (U = 1 eV on V)", "starting_structure": "a calculated one from the Materials Project"}, "ground_state": {"method": "r²SCAN+U", "program": "dft", "energy_above_hull_meV_per_atom": 0, "magnetic_order": "ferromagnetic"}, "notes_on_the_results": {"notes": ["Those differ slightly, which adds to the error of any difference between the runs, and can by itself fail a check.", "The conductivity isn't settled, since the fitted force constants miss the cubic forces by 34.9%, where the limit is 25%. That is a failure of the fit, which in a magnet or a metal can come of the electrons changing their state as the atoms move.", "The solution itself came to 4.51 W/(m K), as a mean over directions. That and the figures below may be far off, and count as no values. The force constants were fitted to the forces in 78 randomly displaced supercells, with Born charges found by perturbation theory with PBEsol+U, on the crystal as relaxed in that, with a U of 2.4 eV on V.", "By direction, the solution came to 7.60 W/(m K) along a, 3.08 along b and 2.84 along c.", "The heat capacity is 3.74 MJ/(m³ K). In displacements as large as classical thermal motion's, the cubic forces are 24% of the harmonic ones. The strongest bonds set that figure, which says little of a loosely held atom. Over all the modes, most of which carry little heat, the phonons' widths are on average 3.4% of their frequencies. Four-phonon collisions make 8% of the scattering of those that carry the heat.", "Half of the heat is carried by phonons below 123 cm⁻¹, and nine tenths below 278, in a spectrum that reaches 747. Half is carried by free paths of over 5.8 nm, in modes that hold 1.8% of the heat capacity. Half is carried by phonons that are faster than 3.5 km/s, and half by those that live longer than 1.7 ps. These medians follow whichever modes still carry the heat, so more scattering can raise them. Those figures are of the mean over directions. In the worst one, half of the heat is carried by modes that hold 0.37% of the heat capacity, and the carriers' velocities have a median component that way of 2.4 km/s, and their lifetimes a median of 2.2 ps. In the best, those are 2.2%, 2.9 km/s and 1.3 ps.", "By frequency, in steps of 50 cm⁻¹ from zero, the shares of the heat are 17, 24, 19, 14, 11, 7, 3 and 2%, with 4% above 400. By branch, counted from the lowest at each wavevector, the first 6 carry 22, 14, 14, 5, 6 and 4%, and the other 48 together 35%.", "These are the 8 modes with the largest shares of the heat on this mesh of 405 wavevectors, each with its number of equivalent wavevectors, its frequency, speed and lifetime, and their joint share: branch 3 at q = (1/15, 0, 0), ×2, 70 cm⁻¹, 8.8 km/s, 11 ps, 4.4%; branch 1 at q = (1/15, 1/9, 1/3), ×8, 49 cm⁻¹, 4.0 km/s, 8.6 ps, 2.5%; branch 1 at q = (0, 1/9, 1/3), ×4, 36 cm⁻¹, 3.2 km/s, 21 ps, 2.2%; branch 1 at q = (1/15, 0, 0), ×2, 32 cm⁻¹, 5.1 km/s, 15 ps, 2.1%; branch 1 at q = (0, 0, 1/3), ×2, 40 cm⁻¹, 4.7 km/s, 14 ps, 2.0%; branch 1 at q = (0, 1/9, 0), ×2, 40 cm⁻¹, 4.7 km/s, 14 ps, 1.9%; branch 3 at q = (1/15, 1/9, 0), ×4, 91 cm⁻¹, 7.5 km/s, 3.0 ps, 1.7%; branch 2 at q = (1/15, 0, 0), ×2, 36 cm⁻¹, 4.9 km/s, 13 ps, 1.6%. The modes nearest Γ also stand for the longer waves that the mesh misses, so their shares, and those of the lowest frequencies, depend on the mesh.", "It would be 7% higher without four-phonon scattering, the same with one isotope of each element, and 1% lower by relaxation times, which treat every collision as resisting the flow. Tunnelling between modes gives 20% of it, or 0.90 W/(m K), which is left out of the shares of the heat above. Our own correction for the longest sound waves, which phono3py's mesh samples poorly, gives 9% of the conductivity. In grains of 100 nm, whose walls scatter every phonon, it is 3.98 W/(m K), or 88% as much. That includes 0.91 W/(m K) of tunnelling, which was calculated again with the walls' scattering added to the modes' widths. Of the heat in those grains, tunnelling aside, half is carried below 141 cm⁻¹ and nine tenths below 292, and the lowest three branches carry 44%. With tunnelling, the conductivity within such a grain is 6.76 W/(m K) along a, 2.67 along b and 2.52 along c. Tunnelling isn't calculated again for the mean values without four-phonon scattering and with one isotope of each element, but is held at 0.90 W/(m K).", "By the fitted force constants, the lowest optical mode at Γ is 99 cm⁻¹, moving the atoms mostly along a, with 74% of its kinetic energy on V (60% on V2 and 14% on V3) and 18% on O (11% on O5); and the lowest mode of the waves that double the cell, at q = (0, 0, 1/2), is 58 cm⁻¹, moving the atoms mostly along a, with 64% of its kinetic energy on V (26% on V2 and 19% on V1) and 29% on O. A mode can be low because its atoms are heavy, so these shares needn't show which atom is held most loosely.", "A separate calculation of its harmonic spectrum, by frozen waves, found no imaginary mode at its own wavevectors."]}, "run_times": {"this_property": ["Drawing of randomly displaced supercells: 2 s on 4 vCPUs (AMD EPYC).", "r²SCAN+U single point, 82 runs (spin-polarised): from 47 s (54 atoms, 36 k-points) to 15 min (90 atoms, 60 k-points) on 16 vCPUs, summing to 6.4 h.", "PBEsol+U single point, 5 runs (18 atoms, spin-polarised): from 17 s (24 k-points, light settings) to 94 s (192 k-points) on 4 vCPUs (Intel Xeon), summing to 3.1 min.", "PBEsol+U search for the lowest filling of the orbitals, 2 runs (18 atoms, 18 k-points, spin-polarised, light settings): 31 s to 1.9 min each on 4 vCPUs (Intel Xeon).", "PBEsol+U single point, 4 runs (18 atoms, spin-polarised): from 24 s (24 k-points, light settings) to 90 s (48 k-points) on 4 vCPUs (Intel Xeon), summing to 3.7 min.", "PBEsol+U relaxation (18 atoms, 120 k-points, spin-polarised, 6 steps): 36 s on 16 vCPUs (Intel Xeon).", "PBEsol+U single point with band energies, 2 runs (18 atoms, 192 k-points, spin-polarised): 22 s (bands at 29 k-points) and 51 s (bands at 152 k-points) on 16 vCPUs (Intel Xeon).", "PBEsol+U single point with band energies (18 atoms, 192 k-points, bands at 15 k-points, spin-polarised): 70 s on 4 vCPUs (Intel Xeon).", "PBEsol+U DFPT permittivity and Born charges with their ground state (18 atoms, 192 k-points, further k-points of its own for the field's response, spin-polarised): 3.3 min on 16 vCPUs (Intel Xeon).", "phono3py and FourPhonon, phonon Boltzmann transport with three-phonon scattering and randomly sampled four-phonon processes, after a fit of force constants to given forces (18 atoms, 405 three-phonon q-points): 4.8 min on 16 vCPUs (AMD EPYC).", "Together these used 106 vCPU-hours."]}}